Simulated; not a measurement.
{"formula": "InAl2N3", "space_group": "Cc", "property": "infrared spectrum", "method": {"name": "r²SCAN, from the harmonic vibrations at Γ and the Born charges", "program": "dft", "known_error": "In our tests of r²SCAN on 200 measured infrared and Raman lines of 41 crystals, half of the frequencies were within 1.6% and nine in ten within 7%, soft ones worst, but no intensity was compared with a measurement."}, "notes": ["By symmetry, the optical modes are 16A′ + 17A″, seen in both Raman and infrared spectra.", "Only a few kinds of bond are examined in naming a mode's motion, so it may also stretch others.", "The lines are at their harmonic, transverse frequencies. Stability away from Γ wasn't calculated. Intensities are areas, averaged over directions and for a mole of the formula as it's written. A relative one has the largest as 100. Brackets give the direction of the field that is absorbed. Only the main shares of the kinetic energy are given.", "The remaining notes are on the crystal's structure and ground state.", "The gap in r²SCAN is typically 20 to 30% too narrow, by our tests."], "structure": {"cell": {"a": 5.59, "b": 9.73, "c": 5.554, "beta": 108.9}, "sites": [["In", "4a", 0, 0.0875, 0], ["Al", "4a", 0.0003, 0.4175, 0.9971], ["Al", "4a", 0.4979, 0.2444, 0.9965], ["N", "4a", 0.3524, 0.3987, 0.0962], ["N", "4a", 0.3589, 0.2309, 0.6312], ["N", "4a", 0.407, 0.0811, 0.1343]], "relaxed_in": "r²SCAN", "starting_structure": "a calculated one from the Alexandria database"}, "values": {"infrared_active_lines": 33, "strongest_line_cm-1": 606, "its_intensity_km_per_mol": 1281, "total_intensity_km_per_mol": 6005, "highest_polar_longitudinal_frequency_cm-1": 834, "lines": [{"frequency_cm-1": 121, "symmetry": "A″ (∥ b)", "relative_intensity": 0, "raman_active": true, "kinetic_energy": "In 86%"}, {"frequency_cm-1": 135, "symmetry": "A′ (⊥ b)", "relative_intensity": 0, "raman_active": true, "kinetic_energy": "In 82%"}, {"frequency_cm-1": 159, "symmetry": "A″ (∥ b)", "relative_intensity": 0, "raman_active": true, "kinetic_energy": "In 86%"}, {"frequency_cm-1": 191, "symmetry": "A′ (⊥ b)", "relative_intensity": 2, "raman_active": true, "kinetic_energy": "Al 41%, In 40%, N 19%"}, {"frequency_cm-1": 239, "symmetry": "A′ (⊥ b)", "relative_intensity": 3, "raman_active": true, "kinetic_energy": "Al 47%, In 34%, N 20%"}, {"frequency_cm-1": 244, "symmetry": "A″ (∥ b)", "relative_intensity": 3, "raman_active": true, "kinetic_energy": "In 41%, Al 40%, N 19%"}, {"frequency_cm-1": 291, "symmetry": "A″ (∥ b)", "relative_intensity": 0, "raman_active": true, "kinetic_energy": "Al 69%, N 24%"}, {"frequency_cm-1": 311, "symmetry": "A′ (⊥ b)", "relative_intensity": 0, "raman_active": true, "kinetic_energy": "Al 64%, N 23%"}, {"frequency_cm-1": 354, "symmetry": "A′ (⊥ b)", "relative_intensity": 3, "raman_active": true, "kinetic_energy": "Al 71%, N 20%"}, {"frequency_cm-1": 355, "symmetry": "A″ (∥ b)", "relative_intensity": 0, "raman_active": true, "kinetic_energy": "Al 75%, N 19%"}, {"frequency_cm-1": 428, "symmetry": "A′ (⊥ b)", "relative_intensity": 3, "raman_active": true, "kinetic_energy": "Al 76%, N 20%"}, {"frequency_cm-1": 442, "symmetry": "A″ (∥ b)", "relative_intensity": 2, "raman_active": true, "kinetic_energy": "Al 78%, N 16%"}, {"frequency_cm-1": 452, "symmetry": "A′ (⊥ b)", "relative_intensity": 0, "raman_active": true, "kinetic_energy": "Al 84%"}, {"frequency_cm-1": 458, "symmetry": "A″ (∥ b)", "relative_intensity": 0, "raman_active": true, "kinetic_energy": "Al 81%"}, {"frequency_cm-1": 504, "symmetry": "A″ (∥ b)", "relative_intensity": 2, "raman_active": true, "kinetic_energy": "Al 78%, N 18%"}, {"frequency_cm-1": 534, "symmetry": "A′ (⊥ b)", "relative_intensity": 40, "raman_active": true, "kinetic_energy": "N 91%"}, {"frequency_cm-1": 553, "symmetry": "A″ (∥ b)", "relative_intensity": 9, "raman_active": true, "kinetic_energy": "N 70%, Al 28%"}, {"frequency_cm-1": 570, "symmetry": "A″ (∥ b)", "relative_intensity": 24, "raman_active": true, "kinetic_energy": "N 84%"}, {"frequency_cm-1": 574, "symmetry": "A′ (⊥ b)", "relative_intensity": 0, "raman_active": true, "kinetic_energy": "N 85%"}, {"frequency_cm-1": 575, "symmetry": "A″ (∥ b)", "relative_intensity": 6, "raman_active": true, "kinetic_energy": "N 88%"}, {"frequency_cm-1": 590, "symmetry": "A′ (⊥ b)", "relative_intensity": 65, "raman_active": true, "kinetic_energy": "N 77%, Al 22%"}, {"frequency_cm-1": 606, "symmetry": "A′ (⊥ b)", "relative_intensity": 100, "raman_active": true, "kinetic_energy": "N 68%, Al 32%", "motion": "stretches Al–N"}, {"frequency_cm-1": 622, "symmetry": "A″ (∥ b)", "relative_intensity": 28, "raman_active": true, "kinetic_energy": "N 81%, Al 19%", "motion": "stretches Al–N"}, {"frequency_cm-1": 628, "symmetry": "A″ (∥ b)", "relative_intensity": 50, "raman_active": true, "kinetic_energy": "N 72%, Al 27%", "motion": "stretches Al–N"}, {"frequency_cm-1": 634, "symmetry": "A′ (⊥ b)", "relative_intensity": 40, "raman_active": true, "kinetic_energy": "N 78%, Al 22%", "motion": "stretches Al–N"}, {"frequency_cm-1": 647, "symmetry": "A′ (⊥ b)", "relative_intensity": 18, "raman_active": true, "kinetic_energy": "N 76%, Al 24%", "motion": "stretches Al–N"}, {"frequency_cm-1": 668, "symmetry": "A′ (⊥ b)", "relative_intensity": 6, "raman_active": true, "kinetic_energy": "N 87%", "motion": "stretches Al–N"}, {"frequency_cm-1": 671, "symmetry": "A″ (∥ b)", "relative_intensity": 19, "raman_active": true, "kinetic_energy": "N 88%", "motion": "stretches Al–N"}, {"frequency_cm-1": 682, "symmetry": "A″ (∥ b)", "relative_intensity": 0, "raman_active": true, "kinetic_energy": "N 95%", "motion": "stretches Al–N"}, {"frequency_cm-1": 687, "symmetry": "A′ (⊥ b)", "relative_intensity": 2, "raman_active": true, "kinetic_energy": "N 88%", "motion": "stretches Al–N"}, {"frequency_cm-1": 692, "symmetry": "A″ (∥ b)", "relative_intensity": 2, "raman_active": true, "kinetic_energy": "N 93%", "motion": "stretches Al–N"}, {"frequency_cm-1": 734, "symmetry": "A″ (∥ b)", "relative_intensity": 12, "raman_active": true, "kinetic_energy": "N 83%, Al 16%", "motion": "stretches Al–N"}, {"frequency_cm-1": 737, "symmetry": "A′ (⊥ b)", "relative_intensity": 29, "raman_active": true, "kinetic_energy": "N 85%, Al 15%", "motion": "stretches Al–N"}]}, "ground_state": {"method": "r²SCAN", "program": "dft", "energy_above_hull_meV_per_atom": 50, "magnetic_order": "none"}, "notes_on_the_results": {"notes": ["The Born charges, as means over directions and each element's atoms, are 2.76 for In, 2.57 for Al and −2.64 for N.", "The remaining notes are on the crystal's structure and ground state.", "Another structure of this formula, one from the Materials Project in space group Cmc2_1, lies 42 meV per atom below the crystal."]}, "run_times": {"this_property": ["r²SCAN DFPT Γ-point phonons, permittivity and Born charges with their ground state (12 atoms, 5×5×5 k-mesh, further k-points of its own for the field's response): 32 s on 16 vCPUs (AMD EPYC)."]}}